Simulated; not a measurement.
{"property": "core-level binding energies and their shifts (XPS)", "surface": "bare Ir(111)", "species": "SiH2I2 (diiodosilane), after a reaction on the surface. It is split into SiH (bonded to the surface's Ir), H (bonded to the surface's Ir) and 2 × I (bonded to the surface's Ir). Within the adsorbate 1 Si–H and 2 I–Si bonds opened.", "structure_from": "r²SCAN+rVV10 in our DFT code relaxed it, after a search with a learned potential. That search was for the whole adsorbate and met this product on the way, so other products may lie lower, and the barrier to it wasn't calculated. In that functional it lies at -5.22 eV from the clean slab and the free adsorbate.", "series": ["Core levels of the products of the adsorption of the disubstituted silanes, SiH2X2, on bare Ir(111), changing the group X", "Core levels of the products of the adsorption of SiH2I2 on the close-packed faces of bare metals, changing the metal"], "slab": "The slab was cut from the bulk crystal, with 4 atomic layers. The lowest 2 are held at the bulk's places. Here its cell has 64 Ir, Si, 2 H and 2 I in all, on 1.02 nm², which makes 0.98 of the added species per nm².", "definition": "A binding energy is the energy that takes one electron out of that atom's core shell, with the other electrons relaxed and the nuclei held, as in the main line of an X-ray photoelectron spectrum (XPS). It counts from the Fermi level. For a shift from a gas, the clean face's work function is added. A shift is this line less the other, so that a positive one is a higher binding energy. Its initial-state part is the change in the depth of the shell's Kohn–Sham level without a hole, and its final-state part is the rest, which is negative where the hole is better screened. Satellites, multiplets and vibrations are left out.", "method": "Plane-wave PAW DFT in VASP 6.6.1, in r²SCAN, RPBE and PBEsol, all on that one structure, with a cutoff of 450 eV, real-space projectors, Gaussian smearing of 0.15 eV, a shifted 3×3 mesh, and the Coulomb kernel cut off across the vacuum. The PAW files are Ir, Si_GW, H and I. Each energy is the difference of two self-consistent total energies, with and without the hole (ΔSCF). The hole is spherical and has no spin, and the rest of the core is frozen. The runs have no spin. The electron goes to the Fermi level. Our own classical correction, for a charge and its mirror image with the calculated dipole, takes out the repulsion of the hole's periodic images. Charges are Bader's, from critic2, and count the hole's own. They're only a rough guide to a shift, since a hole makes its atom's basin swell, and the border between two atoms of one element moves easily. So a species' gain of Bader electrons overstates what the hole draws from the slab, most of all where its atom is bonded to the surface. A bond here is a distance within about 0.4 Å of the sum of two covalent radii. For H that is 0.3 Å, so a line's fragment may be named without an H that bridges to the surface.", "scale": "The calculation gives only differences, so each functional is made to match one measured line of each element, which no shift depends on: Si 2p3/2 at 107.1 eV in SiH4 gas (our estimate from the 107.3 eV that Ozaki et al., 2016 give for Si 2p, which we take for the doublet's centre); I 3d5/2 at 627.56 eV in HI gas (as given by Beach, 1985); Ir 4f7/2 at 60.8 eV from the Fermi level in iridium (as given by the X-Ray Data Booklet).", "known_errors": "Our lab check was on faces of metals, clean and with atoms or small molecules. r²SCAN missed 19 measured shifts of the substrate's own top atoms by 0.07 eV on average, or 20% of their mean size (RPBE by 0.06 eV and PBEsol by 0.06 eV), and by 0.1 at most, and had the right sign in 15 of the 15 of 0.2 eV or more. It missed 34 binding energies by 0.20 eV on average, or 0.05% (RPBE by 0.26 eV and PBEsol by 0.27 eV), and by 0.7 at most. In a change of those from one species or surface to another it missed by 0.29 eV, or 23% of the changes' mean size. That met our own marks. It had no case like this one, with such a species on this sort of substrate, so these values' errors may be larger. On the molecules by which we chose the PAW files, r²SCAN's shifts differed on average from those of all-electron PySCF, whose whole core relaxes, by 0.18 eV for Si (7%; 6 molecules; 0.11 eV in the final-state part alone) and 0.05 eV for I (1%; 3 molecules; 0.32 eV in the final-state part alone). No all-electron calculation has tested the frozen core of Ir. In tests on Al, Cu or Ru, a line moved by 0.02 eV on average and 0.07 at most with the holes twice as far apart, at the same coverage (6 holes, in PBEsol); by 0.01 eV on average and 0.02 at most with a finer k-mesh (6 holes, in PBEsol); by 0.04 eV on average and 0.14 at most with a cutoff of 600 eV and exact projectors (6 holes, in r²SCAN). At the top of a tall species the holes' distance moved one by 0.11 eV. No thicker slab of a metal was tested. No shift of a surface species from a free molecule was checked against measurements, and such a one also has the error of the face's vacuum level. The lines are for this coverage, and include the field of the species in the other cells. In three PBEsol tests outside metals, a quarter of the coverage moved a line by 0.14 to 0.37 eV, or 14 to 27% of the species' change to the vacuum level. A line also depends on its structure: bonds 0.02 Å shorter moved one molecule's Hf 4f by 0.22 eV.", "substrate": {"about": "Its own lines are of a hole in a supercell of 64 atoms of the bulk crystal, at the slab's calculated lattice. The scales' crystals have lattices of their own, so even a pure metal's line can differ a little from the one that sets its scale.", "binding_energy_eV": {"Ir 4f7/2": {"r²SCAN": 60.81, "RPBE": 60.81, "PBEsol": 60.81}}, "clean_face's_work_function_eV": {"r²SCAN": 5.56, "RPBE": 5.35, "PBEsol": 5.64}, "work_function_with_the_species_in_r²SCAN_eV": 4.47}, "lines": [{"line": "Si 2p3/2", "atom": "Si1", "which_is": "Si in SiH, bonded to H, and to 3 Ir of the surface", "atoms_like_it_with_itself": 1, "bond_lengths_ang": {"H": [1.49], "surface Ir": [2.29, 2.3, 2.36]}, "height_over_the_clean_face's_outermost_heavy_atom_ang": 1.7, "binding_energy_eV": {"r²SCAN": 99.57, "RPBE": 99.61, "PBEsol": 99.7}, "shifts": [{"from": "free SiH2I2's Si bonded to 2 H and 2 I", "eV": {"r²SCAN": -2.9, "RPBE": -2.89, "PBEsol": -2.63}, "initial-state_part_in_r²SCAN_eV": -0.02, "final-state_part_in_r²SCAN_eV": -2.88}], "in_r²SCAN": {"bader_charge_without_and_with_the_hole_e": [1.93, 0.56], "species'_gain_of_bader_electrons_with_the_hole": 2.06, "correction_for_the_hole's_images_already_included_eV": 0.0}}, {"line": "I 3d5/2", "atom": "I2", "which_is": "I, bonded to 3 Ir of the surface", "atoms_like_it_with_itself": 2, "bond_lengths_ang": {"surface Ir": [2.69, 2.74, 2.76]}, "height_over_the_clean_face's_outermost_heavy_atom_ang": 2.2, "binding_energy_eV": {"r²SCAN": 619.86, "RPBE": 619.92, "PBEsol": 619.94}, "shifts": [{"from": "free SiH2I2's I bonded to Si", "eV": {"r²SCAN": -1.21, "RPBE": -1.32, "PBEsol": -1.07}, "initial-state_part_in_r²SCAN_eV": 2.06, "final-state_part_in_r²SCAN_eV": -3.27}], "in_r²SCAN": {"bader_charge_without_and_with_the_hole_e": [-0.01, 0.14], "species'_gain_of_bader_electrons_with_the_hole": 0.88, "correction_for_the_hole's_images_already_included_eV": 0.0}}, {"line": "Ir 4f7/2", "atom": "Ir3", "which_is": "surface Ir bonded to H and 9 Ir, and to Si of the species", "atoms_like_it_with_itself": 1, "bond_lengths_ang": {"H": [1.6], "Ir": "2.69 to 2.85", "species Si": [2.36]}, "height_over_the_clean_face's_outermost_heavy_atom_ang": 0.2, "binding_energy_eV": {"r²SCAN": 60.76, "RPBE": 60.74, "PBEsol": 60.72}, "shifts": [{"from": "the substrate's own line", "eV": {"r²SCAN": -0.05, "RPBE": -0.07, "PBEsol": -0.08}, "initial-state_part_in_r²SCAN_eV": -0.3, "final-state_part_in_r²SCAN_eV": 0.25}], "in_r²SCAN": {"bader_charge_without_and_with_the_hole_e": [-0.33, -0.45], "correction_for_the_hole's_images_already_included_eV": 0.0}}, {"line": "Ir 4f7/2", "atom": "Ir4", "which_is": "surface Ir bonded to 9 Ir, and to I of the species", "atoms_like_it_with_itself": 6, "bond_lengths_ang": {"Ir": "2.65 to 2.77", "species I": [2.7]}, "height_over_the_clean_face's_outermost_heavy_atom_ang": 0.0, "binding_energy_eV": {"r²SCAN": 60.44, "RPBE": 60.45, "PBEsol": 60.47}, "shifts": [{"from": "the substrate's own line", "eV": {"r²SCAN": -0.37, "RPBE": -0.36, "PBEsol": -0.34}, "initial-state_part_in_r²SCAN_eV": -0.39, "final-state_part_in_r²SCAN_eV": 0.02}], "in_r²SCAN": {"bader_charge_without_and_with_the_hole_e": [-0.05, -0.2], "range_of_the_like_atoms'_initial-state_shifts_from_this_one_eV": [-0.02, 0.06], "correction_for_the_hole's_images_already_included_eV": 0.0}}, {"line": "Ir 4f7/2", "atom": "Ir5", "which_is": "surface Ir bonded to 9 Ir, and to Si of the species", "atoms_like_it_with_itself": 2, "bond_lengths_ang": {"Ir": "2.63 to 2.82", "species Si": [2.3]}, "height_over_the_clean_face's_outermost_heavy_atom_ang": 0.1, "binding_energy_eV": {"r²SCAN": 60.38, "RPBE": 60.38, "PBEsol": 60.38}, "shifts": [{"from": "the substrate's own line", "eV": {"r²SCAN": -0.43, "RPBE": -0.43, "PBEsol": -0.42}, "initial-state_part_in_r²SCAN_eV": -0.56, "final-state_part_in_r²SCAN_eV": 0.13}], "in_r²SCAN": {"bader_charge_without_and_with_the_hole_e": [-0.48, -0.59], "range_of_the_like_atoms'_initial-state_shifts_from_this_one_eV": [0.0, 0.09], "correction_for_the_hole's_images_already_included_eV": 0.0}}], "agreement_of_the_functionals": {"shifts_whose_sign_they_agree_on": 4, "shifts_whose_sign_they_disagree_on": 0, "other_shifts_within_0.1_eV_of_zero_in_one_or_more": 1, "their_mean_span": "0.12 eV, or 12% of the shifts' mean size"}, "clean_face's_top_atoms'_binding_energies_in_r²SCAN_eV": ["Ir bonded to 9 Ir, 0.0 Å deep: 60.34", "Ir bonded to 12 Ir, 2.2 Å deep: 60.96"], "structure": {"about": "In Å, with z along the outward normal. The atoms with lines are numbered, and the rest of the species and the slab's nearest atoms follow.", "cell_ang": [[10.844, 0.0, 0.0], [-5.422, 9.391, 0.0], [0.0, 0.0, 20.0]], "atoms": ["Si1 0.00 0.00 0.00", "I2 1.14 -8.67 0.50", "Ir3 -1.51 -0.91 -1.57", "Ir4 1.23 -5.57 -1.73", "Ir5 1.30 -0.87 -1.68", "H -0.04 -0.03 1.49", "I 1.26 -4.04 0.49", "H -1.77 -1.17 -0.01", "Ir -0.11 1.57 -1.67", "Ir 3.93 -0.88 -1.75", "Ir 1.25 -7.12 -3.88", "Ir -0.11 -4.77 -3.91", "Ir 2.61 -7.87 -1.71", "Ir 2.65 -3.20 -1.70", "Ir 2.60 -4.78 -3.90", "Ir -0.16 -3.23 -1.72", "Ir -0.18 -7.88 -1.71", "Ir -2.85 -3.24 -1.74", "Ir 2.59 -0.08 -3.92", "Ir 2.60 1.50 -1.74", "Ir 1.23 -2.42 -3.90", "Ir 1.21 -10.30 -1.71", "Ir -0.11 -0.08 -3.89", "Ir -1.52 -5.56 -1.75", "Ir -1.45 -2.42 -3.88", "Ir 3.99 -5.55 -1.74", "Ir -2.81 -0.09 -3.88"]}, "run_times": ["the ground state of a slab in VASP, in PBEsol and then RPBE and then r²SCAN (69 atoms): 1,530 s on 16 vCPUs (AMD EPYC).", "a core hole of a slab in VASP, in PBEsol and then RPBE and then r²SCAN, 5 runs (69 atoms): 1,741 to 4,935 s each on 16 vCPUs (AMD EPYC, Intel Xeon)."]}